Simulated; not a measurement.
{"formula": "C9H15N9OZn", "space_group": "Cc", "property": "Bader charges", "method": {"name": "r²SCAN+rVV10, with Bader's analysis of the density", "program": "our DFT code", "known_error": "In our tests on over 100 crystals, our DFT code's and VASP's mean charges of an element differed by 0.01 e in the median, and by about 0.3 e at most, in perchlorates, where our DFT code's match a calculation with all the electrons."}, "notes": ["Sites are numbered by element in the order of the structure's list, and are given only where an element's atoms differ by 0.05 e or more.", "A Bader charge is not an oxidation state: in a salt it's usually smaller, and in an alloy it also counts how the atoms share the space.", "Our own script averages the atoms' charges, and gives any maximum of the density on a bond between two like atoms of a non-metal or metalloid to those atoms.", "The remaining notes are on the crystal's structure and ground state.", "The gap in r²SCAN+rVV10 is typically 20 to 30% too narrow, by our tests."], "caution": "The crystal's structure or ground state is in some doubt; see the notes after the results.", "structure": {"cell": {"a": 12.701, "b": 13.66, "c": 8.909, "beta": 122.56}, "sites": [["Zn", "4a", 0.0025, 0.1564, -0.0064], ["C", "4a", 0.024, 0.4149, 0.5706], ["C", "4a", 0.1018, 0.2632, 0.7475], ["C", "4a", 0.2085, 0.3196, 0.6156], ["C", "4a", 0.2099, 0.1932, 0.8104], ["C", "4a", 0.2657, 0.2183, 0.2766], ["C", "4a", 0.2884, 0.2362, 0.7422], ["C", "4a", 0.3217, 0.1194, 0.3234], ["C", "4a", 0.3634, 0.4337, 0.0486], ["C", "4a", 0.4618, 0.4892, 0.204], ["O", "4a", 0.0168, 0.2566, 0.7761], ["N", "4a", 0.005, 0.0775, 0.1989], ["N", "4a", 0.0197, 0.0397, 0.8737], ["N", "4a", 0.0897, 0.1027, 0.3693], ["N", "4a", 0.0986, 0.033, 0.4734], ["N", "4a", 0.111, 0.3348, 0.6519], ["N", "4a", 0.1338, 0.3376, 0.1589], ["N", "4a", 0.1462, 0.2396, 0.1576], ["N", "4a", 0.2411, 0.3749, 0.2735], ["N", "4a", 0.3259, 0.302, 0.3492], ["H", "4a", 0.0729, 0.4848, 0.6171], ["H", "4a", 0.1654, 0.299, 0.4759], ["H", "4a", 0.1727, 0.1208, 0.7549], ["H", "4a", 0.261, 0.3872, 0.6386], ["H", "4a", 0.2609, 0.1872, 0.9554], ["H", "4a", 0.2648, 0.0676, 0.2164], ["H", "4a", 0.271, 0.4568, 0.0159], ["H", "4a", 0.3082, 0.1817, 0.6714], ["H", "4a", 0.3681, 0.448, 0.9322], ["H", "4a", 0.3261, 0.0934, 0.4427], ["H", "4a", 0.3774, 0.2645, 0.8517], ["H", "4a", 0.4164, 0.1221, 0.3516], ["H", "4a", 0.374, 0.3559, 0.0792], ["H", "4a", 0.4547, 0.091, 0.1064], ["H", "4a", 0.477, 0.0881, 0.9255]], "relaxed_in": "r²SCAN+rVV10", "starting_structure": "a measured one from the Crystallography Open Database"}, "values": {"mean_charges_e": {"Zn": 1.31, "C": 0.48, "O": -1.27, "N": -0.57, "H": 0.05}, "charges_of_unlike_sites_e": {"C1": 0.34, "C2": 1.5, "C3": 0.36, "C4": -0.02, "C5": 1.07, "C6": 0.02, "C7": -0.01, "C8": 0.0, "C9": 1.05, "N1": -0.83, "N2": -0.85, "N3": -0.12, "N4": -0.14, "N5": -1.3, "N6": -0.11, "N7": -0.84, "N8": -0.12, "N9": -0.85, "H1": 0.07, "H2": 0.04, "H3": 0.08, "H4": 0.03, "H5": 0.04, "H6": 0.07, "H7": 0.06, "H8": 0.03, "H9": 0.06, "H10": 0.05, "H11": 0.02, "H12": 0.1, "H13": 0.08, "H14": 0.06, "H15": 0.03}, "mean_basin_volumes_Å3": {"Zn": 10.7, "C": 8.3, "O": 15.6, "N": 12.6, "H": 6.5}}, "ground_state": {"method": "r²SCAN+rVV10", "program": "our DFT code", "energy_above_hull_meV_per_atom": 192, "magnetic_order": "none"}, "notes_on_the_results": {"notes": ["The basins leave out 4% of the cell, where the density is under 0.001 electrons per bohr³.", "The remaining notes are on the crystal's structure and ground state.", "Its volume ends 5% smaller than in the measured structure from which it began."]}, "run_times": {"this_property": ["Our DFT code, r²SCAN+rVV10 single point with Bader charges (70 atoms, 60 k-points): 49 s on 16 vCPUs (AMD EPYC)."]}}